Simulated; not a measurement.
{"formula": "SrMoO4", "space_group": "I4_1/a", "property": "point defect", "of": {"defect": "C on O's site"}, "method": {"name": "HSE06 supercell at one k-point, with the atoms held where r²SCAN left them after a search in PBEsol, and corrected for its size", "program": "VASP 6.6.1, with our DFT code for the band gap and the permittivities, and pydefect 0.10.1 for the correction", "known_error": "Only two deep acceptors' levels were checked, which were 0.06 and 0.13 eV deeper than measured."}, "notes": ["Charges from +4 to −2 were calculated, in a supercell of 60 atoms whose images lie 10.4 Å apart. There, at one mean-value k-point, away from Γ, VASP relaxed 23 defect structures with PBEsol, and then, with r²SCAN, the best at each charge that the defect held. A relaxation stops, often at its first step in the second functional, once it is predicted to gain under 4 meV more in the first or 8 meV in the second, and that gain is counted. One that runs out of steps may have up to 50 meV left. The size correction (after Kumagai and Oba) uses a static permittivity of 7.9 to 9.9 by axis.", "The remaining notes are on the crystal's structure and ground state.", "In a wide-gap oxide of Ti, V, Nb, Ta, Mo or W, the gap in r²SCAN is typically 0 to 15% below the measured edge of absorption, by our tests."], "caution": "Some of these results are doubtful; see the notes after them.", "values": {"host_band_gap_eV": 5.25, "stable_charges": [4, 3, 2, 0, -1, -2], "further_charges_may_be_stable": true, "transition_levels": [{"charges": "+4/+3", "above_valence_band_eV": 2.12, "below_conduction_band_eV": 3.13}, {"charges": "+3/+2", "above_valence_band_eV": 2.35, "below_conduction_band_eV": 2.89}, {"charges": "+2/0", "above_valence_band_eV": 3.22, "below_conduction_band_eV": 2.02}, {"charges": "0/-1", "above_valence_band_eV": 3.93, "below_conduction_band_eV": 1.31}, {"charges": "-1/-2", "above_valence_band_eV": 4.28, "below_conduction_band_eV": 0.97}]}, "structure": {"origin_choice": 2, "cell": {"a": 5.411, "c": 11.984}, "sites": [["Sr", "4a", 0, 0.25, 0.125], ["Mo", "4b", 0, 0.25, 0.625], ["O", "16f", 0.1379, 0.0137, 0.7065]], "relaxed_in": "r²SCAN", "starting_structure": "a measured one from the Crystallography Open Database"}, "ground_state": {"method": "r²SCAN", "program": "our DFT code", "energy_above_hull_meV_per_atom": 0, "magnetic_order": "none"}, "notes_on_the_results": {"notes": ["VASP then ran HSE06 on seven of the defect's structures and on the perfect cell, with the atoms held. Those are the states that were stable in r²SCAN or might become so, and the hybrid hasn't tested any other charge. The valence-band top is the perfect cell's highest level, moved by r²SCAN's step from its k-point to the true top, and the gap of 5.2 eV is HSE06's by our DFT code.", "As the Fermi level rises through the gap, the defect's charge goes from +4 to +3, then +2, then 0, then −1, then −2. (+4/+3) lies 2.12 eV above the valence-band top and 3.13 eV below the conduction-band bottom. (+3/+2) lies 2.35 eV above the valence-band top and 2.89 eV below the conduction-band bottom. (+2/0) lies 3.22 eV above the valence-band top and 2.02 eV below the conduction-band bottom. It takes more than one electron at once, but there the charge +1 lies 0.02 eV higher, so near that a negative U isn't shown. (0/−1) lies 3.93 eV above the valence-band top and 1.31 eV below the conduction-band bottom. (−1/−2) lies 4.28 eV above the valence-band top and 0.97 eV below the conduction-band bottom.", "Counting from the valence-band top, the study from r²SCAN's energies, in the same gap, has (+4/+3) at 2.01 eV; (+3/+2) at 2.24 eV; (+2/+1) at 2.93 eV; (+1/0) at 3.20 eV; (0/−1) at 3.72 eV; (−1/−2) at 4.24 eV.", "At a charge of −2, it has 1 Mo at 1.81 Å, where O had 1 Mo at 1.77 Å, and lies 0.4 Å off the site. At a charge of −1, with one unpaired electron and 52% of the atoms' spin on one C, it has 1 Mo at 1.85 Å and 1 Sr at 2.66 Å, where O had 1 Mo at 1.77 Å and 1 Sr at 2.58 Å. At a charge of 0, it has 1 O at 1.48 Å and 1 Mo at 1.93 Å, where O had 1 Mo at 1.77 Å, and lies 1.2 Å off the site. At a charge of +2, it has 2 O at 1.39 to 1.47 Å, where O had 1 Mo at 1.77 Å, and lies 1.4 Å off the site, and one Mo atom has moved 0.7 Å away from the defect's site. At a charge of +3, with one unpaired electron and 81% of the atoms' spin on one Mo, one C and two O, it has 2 O at 1.32 Å, where O had 1 Mo at 1.77 Å, and lies 1.8 Å off the site, and one Mo atom has moved 0.8 Å away from the defect's site.", "At a charge of −2, HSE06 leaves a force of 0.9 eV/Å, net of any in the perfect cell, on an atom, so that state might gain up to some tenths of an eV by relaxing.", "At a charge of +4 at least one starting structure didn't settle, or rearranged the whole cell, and is left out.", "No charge more positive than +4 was calculated, though it may reach one, so a level may be missing. Only the nearest neighbours are listed, so longer bonds may be left out.", "The charge +3 is stable by only 0.11 eV, which is within this method's error, so it may not be stable at all. In such a compound of Mo, HSE06's gap may be too wide as well as too narrow, and the levels' depths err with it.", "The remaining notes are on the crystal's structure and ground state.", "Learned potentials relaxed some other structures of this formula and put them higher, and DFT didn't calculate them, so one may still be lower."]}, "run_times": {"this_property": ["Our DFT code, r²SCAN single point (12 atoms, 75 k-points): 3 s on 4 vCPUs (AMD EPYC).", "Our DFT code, HSE06 single point with band energies (12 atoms, 32 k-points, bands at 1 k-point): 15 s on 16 vCPUs (AMD EPYC).", "Our DFT code, r²SCAN single point with band energies (12 atoms, 128 k-points, bands at 4 k-points): 11 s on 4 vCPUs (AMD EPYC).", "Our DFT code, r²SCAN DFPT Γ-point phonons, permittivity and Born charges with their ground state (12 atoms, 75 k-points, 75-point k-mesh for the density and further k-points of its own for the field's response): 11 s on 16 vCPUs (AMD EPYC).", "pydefect, finite-size charge corrections, 33 runs: 2 to 3 s each on 4 vCPUs, summing to 67 s.", "Its runs, timed or not, include those on the perfect crystal, and the semilocal search for the defect's structures."]}}